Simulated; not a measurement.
{"material": "Mg₂Y on 6H-SiC(000-1)", "family": "contacts to silicon carbide", "design": {"semiconductor": "6H-SiC", "face": "(000-1)", "contact": "Mg2Y"}, "name": "Mg₂Y on 6H-SiC(000-1)", "semiconductor": "6H-SiC", "semiconductor_face": "(000-1)", "contact": "Mg2Y", "contact_structure": "relaxed from COD 1538856", "contact_space_group": "P6_3/mmc", "spin": "none, so any magnetic order is left out", "terminating_element": null, "segregated_element": null, "method": "Periodic cells of alternating semiconductor and contact, each with two interfaces and its own orientation of the contact, which takes the strain. The learned potential PET-MAD chose each cell's endings and arrangement. Our DFT code then relaxed all but the semiconductor's middle in r²SCAN (PAW, 480 eV). A barrier joins r²SCAN's Fermi level to the bulk's HSE06 band edges through the electrostatic potential in that middle, with spin–orbit coupling in the valence edge. It is the named face's, and the interface energy is the mean of that face's and the opposite one's. The interface energy is against the bulk semiconductor and the strained contact, whose strain energy is the learned potential's, at the chemical potentials given, which are in the middle of any range that is left free, and against the pure element for any added atoms. That with no reservoir has each cell at the potentials that favour it least, of those that the two crystals allow. A relaxation has settled once its forces are under 0.12 eV/Å and the next step promises under 0.03 eV, or once they are under 0.35 eV/Å and two steps have gained under 0.03 eV.", "check_against_measurements": {"summary": "This method failed its comparison with measurements on such contacts. Against 8 published barriers of cleanly laid or reacted contacts on bare 6H-SiC, it was 0.39 eV off (root mean square), and 0.18 eV too high on average. Seven more, on oxygen-covered 3C-SiC, were 0.71 eV too low. Over all 15, the difference between two contacts was 0.51 eV off, which is worse than the 0.41 eV of predicting none, and had the right sign in only 12 of 23 pairs that differ by 0.2 eV or more. Most compounds, and interface energies, are unchecked. The calculated gaps are 0.11 to 0.14 eV under the measured ones in Hara's thesis (Kyoto University). So these values are this method's, and aren't known to be a real contact's.", "properties": {}}, "notes": ["with one cell, the barrier is that of the arrangement found, and another search could give a different one", "on this polar face the barrier is rough, as the potential's slope in the semiconductor's middle is followed in a straight line to the face", "every interface is clean and at 0 K; the search lets the outer 3 to 4 Å of each crystal mix, which for a reactive metal can take up most or all of the contact, as that may be only 11 Å thick", "the search is short and can miss the lowest arrangement, and the barriers have no image lowering or band bending", "the k-mesh is shifted to leave out the zone's centre, so states at a band's very edge aren't sampled; a negative barrier means that the Fermi level lies in the band, and its size is rough", "VASP supplied the band edges' small steps from the k-mesh to the true extrema, and the spin–orbit shift", "the search could add or remove outer atoms, so the element that meets the contact needn't be the one that usually ends this face"], "electron_barrier_eV": 1.34, "hole_barrier_eV": 1.57, "hse06_band_gap_eV": 2.91, "interface_energy_J_per_m2": 0.98, "interface_energy_with_no_reservoir_J_per_m2": 1.22, "values_are": "means over the cells", "cells_without_a_result": 0, "barrier_standard_error_eV": 0.27, "barrier_standard_error_is": "from the 0.27 eV by which such a contact's cells usually scatter", "chemical_potentials_against_the_elements_eV": {"Si": -0.36, "C": -0.36, "Mg": -0.09, "Y": -0.18}, "cells": [{"contact_face": "(0001)", "contact_strains_percent": [1.7, 1.7], "area_angstrom2": 32.8, "formula": "C32Mg9Si34Y6", "electron_barrier_eV": 1.34, "hole_barrier_eV": 1.57, "interface_energy_J_per_m2": 0.98, "rough_electron_barrier_at_the_opposite_face_eV": 1.87, "k_mesh": [6, 6, 1], "largest_force_eV_per_angstrom": 0.033, "relaxation_settled": true, "thickest_mixed_layer_angstrom": 0.0, "contact_atoms": 15, "contact_atoms_over_3.6_angstrom_from_the_semiconductors": 9, "structure_from_the_learned_potential": {"lattice_angstrom": [[6.153, 0.0, 0.0], [3.077, 5.329, 0.0], [1.539, -0.9, 33.646]], "species": ["Mg", "Mg", "Mg", "Y", "Mg", "Y", "Si", "Si", "Si", "C", "C", "C", "C", "Si", "Si", "Si", "Si", "C", "C", "C", "C", "Si", "Si", "Si", "Si", "C", "C", "C", "C", "Si", "Si", "Si", "Si", "C", "C", "C", "C", "Si", "Si", "Si", "Si", "C", "C", "C", "C", "Si", "Si", "Si", "Si", "C", "C", "C", "C", "Si", "Si", "Si", "Si", "C", "C", "C", "C", "Si", "Si", "Si", "Si", "C", "C", "C", "C", "Si", "Si", "Si", "Y", "Mg", "Y", "Mg", "Mg", "Mg", "Y", "Mg", "Y"], "cartesian_positions_angstrom": [[1.489, 0.925, -14.873], [6.155, 3.5, -14.874], [4.667, 0.923, -14.869], [3.077, 3.553, -12.838], [6.148, 5.331, -12.53], [6.154, 1.779, -11.219], [4.644, 4.462, -10.286], [3.077, 1.743, -10.286], [7.66, 4.459, -10.289], [3.076, 3.556, -9.79], [4.596, 0.878, -9.741], [1.557, 0.882, -9.739], [6.151, 3.578, -9.741], [4.62, 0.892, -7.892], [1.535, 0.892, -7.89], [6.154, 3.55, -7.892], [3.077, 3.555, -7.85], [3.077, 5.331, -7.248], [4.616, 2.665, -7.25], [1.538, 2.666, -7.249], [6.154, 5.331, -7.23], [0.001, 0.003, -5.354], [1.538, 2.665, -5.354], [6.154, 5.33, -5.356], [4.618, 2.665, -5.355], [4.616, 0.89, -4.716], [6.154, 3.552, -4.716], [1.538, 0.89, -4.716], [3.077, 3.553, -4.72], [4.615, 0.888, -2.831], [6.153, 3.553, -2.831], [1.538, 0.888, -2.831], [3.077, 3.553, -2.831], [3.077, 1.776, -2.204], [4.615, 4.441, -2.204], [6.153, 1.776, -2.204], [7.692, 4.441, -2.204], [3.077, 1.776, -0.317], [4.615, 4.441, -0.317], [6.153, 1.776, -0.317], [7.692, 4.441, -0.317], [0.0, 0.0, 0.307], [1.538, 2.664, 0.307], [6.153, 5.329, 0.307], [4.615, 2.664, 0.307], [0.0, 0.0, 2.2], [1.538, 2.664, 2.2], [6.153, 5.329, 2.2], [4.615, 2.664, 2.2], [3.077, 1.776, 2.831], [4.615, 4.441, 2.831], [6.153, 1.776, 2.831], [7.692, 4.441, 2.831], [3.084, 1.779, 4.715], [4.615, 4.429, 4.715], [6.145, 1.779, 4.715], [7.691, 4.439, 4.733], [4.615, 0.888, 5.362], [6.151, 3.549, 5.361], [1.538, 0.886, 5.31], [3.078, 3.549, 5.361], [1.538, 0.885, 7.167], [3.115, 3.527, 7.267], [6.115, 3.527, 7.268], [4.614, 0.93, 7.268], [0.009, 0.002, 7.826], [1.538, 2.65, 7.826], [3.066, 0.002, 7.826], [4.614, 2.661, 7.934], [0.232, 0.133, 9.683], [1.542, 2.389, 9.685], [2.847, 0.13, 9.686], [4.618, 2.66, 10.429], [7.697, 4.44, 11.473], [1.54, 0.881, 12.139], [4.618, 0.93, 13.922], [3.12, 3.524, 13.923], [6.113, 3.524, 13.922], [1.539, 0.884, 15.743], [7.697, 4.437, 16.364], [4.619, 2.659, 17.024]]}, "structure_relaxed_in_r2scan": {"lattice_angstrom": [[6.153, 0.0, 0.0], [3.077, 5.329, 0.0], [1.531, -0.9, 33.671]], "species": ["Mg", "Mg", "Mg", "Y", "Mg", "Y", "Si", "Si", "Si", "C", "C", "C", "C", "Si", "Si", "Si", "Si", "C", "C", "C", "C", "Si", "Si", "Si", "Si", "C", "C", "C", "C", "Si", "Si", "Si", "Si", "C", "C", "C", "C", "Si", "Si", "Si", "Si", "C", "C", "C", "C", "Si", "Si", "Si", "Si", "C", "C", "C", "C", "Si", "Si", "Si", "Si", "C", "C", "C", "C", "Si", "Si", "Si", "Si", "C", "C", "C", "C", "Si", "Si", "Si", "Y", "Mg", "Y", "Mg", "Mg", "Mg", "Y", "Mg", "Y"], "cartesian_positions_angstrom": [[1.502, 0.921, -14.884], [6.162, 3.508, -14.884], [4.664, 0.919, -14.884], [3.083, 3.557, -12.762], [6.162, 5.336, -12.509], [6.155, 1.778, -11.183], [4.643, 4.458, -10.319], [3.076, 1.746, -10.317], [7.665, 4.457, -10.318], [3.077, 3.554, -9.801], [4.592, 0.875, -9.729], [1.562, 0.875, -9.728], [6.153, 3.581, -9.728], [4.616, 0.889, -7.877], [1.536, 0.889, -7.876], [6.152, 3.551, -7.876], [3.076, 3.553, -7.858], [3.076, 5.326, -7.249], [4.612, 2.666, -7.248], [1.54, 2.666, -7.248], [6.153, 5.329, -7.224], [-0.0, -0.001, -5.352], [1.539, 2.665, -5.352], [6.153, 5.329, -5.35], [4.614, 2.665, -5.352], [4.616, 0.889, -4.716], [6.153, 3.551, -4.716], [1.536, 0.889, -4.716], [3.076, 3.553, -4.716], [4.615, 0.888, -2.831], [6.153, 3.553, -2.831], [1.538, 0.888, -2.831], [3.077, 3.553, -2.831], [3.077, 1.776, -2.204], [4.615, 4.441, -2.204], [6.153, 1.776, -2.204], [7.692, 4.441, -2.204], [3.077, 1.776, -0.317], [4.615, 4.441, -0.317], [6.153, 1.776, -0.317], [7.692, 4.441, -0.317], [0.0, 0.0, 0.307], [1.538, 2.664, 0.307], [6.153, 5.329, 0.307], [4.615, 2.664, 0.307], [0.0, 0.0, 2.2], [1.538, 2.664, 2.2], [6.153, 5.329, 2.2], [4.615, 2.664, 2.2], [3.077, 1.776, 2.831], [4.615, 4.441, 2.831], [6.153, 1.776, 2.831], [7.692, 4.441, 2.831], [3.085, 1.781, 4.713], [4.616, 4.431, 4.713], [6.146, 1.781, 4.713], [7.692, 4.441, 4.731], [4.616, 0.89, 5.361], [6.153, 3.552, 5.361], [1.539, 0.888, 5.305], [3.078, 3.552, 5.361], [1.539, 0.888, 7.154], [3.118, 3.529, 7.265], [6.114, 3.53, 7.266], [4.615, 0.935, 7.265], [0.015, 0.008, 7.827], [1.539, 2.646, 7.827], [3.062, 0.009, 7.827], [4.616, 2.665, 7.94], [0.231, 0.133, 9.675], [1.54, 2.39, 9.675], [2.842, 0.137, 9.675], [4.627, 2.67, 10.464], [7.683, 4.434, 11.479], [1.536, 0.884, 12.098], [4.608, 0.938, 13.909], [3.12, 3.516, 13.908], [6.098, 3.517, 13.904], [1.535, 0.882, 15.745], [7.688, 4.434, 16.343], [4.605, 2.654, 17.048]]}}], "notes_on_the_results": {"notes": ["the search could add or remove atoms at the chemical potentials given, as if from a reservoir, and the interface energy includes what that gained; had the two crystals been their only source, with pure elements left over, the same cells would give 1.22 J/m², or less if those elements reacted in turn"]}, "run_times": ["structure search with the learned potential PET-MAD (81 atoms): 614 s on 16 vCPUs (AMD EPYC).", "r²SCAN relaxation in our DFT code (81 atoms): 109 s on 16 vCPUs (Intel Xeon).", "r²SCAN single point in our DFT code (81 atoms): 136 s on 16 vCPUs (Intel Xeon)."]}